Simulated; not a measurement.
{"formula": "Ag2BeSiSe4", "space_group": "I-4", "property": "large polarons", "method": {"name": "r²SCAN, by Fröhlich's model and Feynman's solution of it, from the band masses, the Born charges and the vibrations at Γ", "program": "dft", "known_error": "In our tests on six simple semiconductors and halides, the electrons' coupling lay within 20% of the value that follows from measurements in five (listed by Devreese, arXiv:cond-mat/0004497) and was half of it in CuCl (whose measured phonon we took from memory), and holes, edges of d or f bands and compounds of Pb, Bi or Po weren't tested."}, "notes": ["Spin–orbit coupling is left out. Where an edge is made of the levels of Se, other than s levels, it can change that carrier's mass severalfold, and the other values change with the mass.", "Masses are in electron masses, at the polar phonons' energy from each band edge, and α is the Fröhlich coupling. The model leaves out short-range forces, which can trap a carrier whatever its α.", "Here k is in the reciprocal vectors of the cell that is given.", "The remaining notes are on the crystal's structure and ground state.", "r²SCAN puts Cu's and Ag's filled d levels too high, so such a compound's gap is typically 0.6 to 1.1 eV too narrow, and can close."], "caution": "Some of these results are doubtful; see the notes after them.", "values": {"electron_frohlich_coupling": 0.366, "electron_polaron_binding_meV": 11, "electron_polaron_mass_m_e": 0.19, "hole_frohlich_coupling": null, "hole_polaron_binding_meV": null, "hole_polaron_mass_m_e": null, "mean_longitudinal_polar_phonon_meV": 31}, "structure": {"cell": {"a": 5.907, "c": 10.243}, "sites": [["Ag", "2a", 0, 0, 0], ["Ag", "2c", 0, 0.5, 0.25], ["Be", "2b", 0, 0, 0.5], ["Si", "2d", 0, 0.5, 0.75], ["Se", "8g", 0.1946, 0.2484, 0.6219]], "relaxed_in": "r²SCAN", "starting_structure": "a calculated one from the Alexandria database"}, "ground_state": {"method": "r²SCAN", "program": "dft", "energy_above_hull_meV_per_atom": 17, "magnetic_order": "none"}, "notes_on_the_results": {"notes": ["ε∞ is 6.87 and ε₀ is 9.36, and 1/ε∞ − 1/ε₀, as a mean over directions, is 0.0386. The longitudinal polar modes that screen most lie between 13 and 61 meV. One mean stands for them only roughly.", "Electrons, at Γ: the conductivity mass is 0.17, and α uses ⟨√m⟩² = 0.17. Summed over the polar modes, α is 0.37, and with a mean phonon of 31 meV the length √(ħ/2mω) is 26.7 Å. The polaron is bound by 11.4 meV, and its mass is 0.19.", "Holes, at Γ: the conductivity mass is 0.53, and α uses ⟨√m⟩² = 0.63. Summed over the polar modes, α is 0.71, and with a mean phonon of 30 meV the length √(ħ/2mω) is 14.1 Å. The polaron is bound by 21.6 meV, and its mass is 0.61. With the band's anisotropy, the coupling is taken to add to the polaron's mass as α = 0.87 would in a round band. By direction and band, the masses run from about 0.23 to 1.1 or more, so one mass stands for them only roughly. None of these numbers for the holes counts as a value, since in r²SCAN another valley at a point near k = (0.61, 0.03, 0), or a flat stretch of the band, lies within 0.05 eV of their edge, and the model leaves that out."]}, "run_times": {"this_property": ["r²SCAN DFPT Γ-point phonons, permittivity and Born charges with their ground state (8 atoms, 5×5×5 k-mesh, further k-points of its own for the field's response): 58 s on 16 vCPUs (AMD EPYC).", "r²SCAN single point with band energies, 4 runs (8 atoms, 4×4×4 k-mesh): from 12 s (bands at 15 k-points) to 15 s (bands at 49 k-points) on 4 vCPUs (AMD EPYC), summing to 53 s.", "Together these used 19 vCPU-minutes."]}}